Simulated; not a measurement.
{"formula": "Fr2NaPuCl6", "space_group": "Fm-3m", "property": "orbital make-up of the electronic states", "method": {"name": "r²SCAN+U (U = 1 eV on Pu), with Löwdin's projections of the states", "program": "dft", "known_error": "We haven't tested it with a U on an f shell, and without a U another choice of orbitals often changes a share by 10 to 60% of itself, and typically moves a centre by 0.1 eV, or by 0.3 for an early metal's d and 0.7 for a metal's p."}, "notes": ["The DFT code projects the states on free atoms' orbitals, made orthogonal by Löwdin's method, and our own script averages over energy, so counts and shares are approximate.", "A shell's centre is the mean energy of the middle 80% of its filled states, over all its element's atoms, and its marks are the means around their 10% and 90% points. Its count includes its share of the bonds, so a formally empty shell has one too.", "Energies are from the valence-band top, and states are counted down to −12 eV, or −17 for Pu 6d and Cl 3p. A shell may have gaps between its marks, so its centre is a mean and needn't be a level. Weight in a distant band can pull a mark far out, and the centre too.", "The U lowers the filled states of the shell that it acts on and raises the empty ones, so these figures depend on its size.", "In reality the 5f states of Pu are much changed by spin–orbit coupling and by correlation, which are left out, so their figures are only a rough guide.", "The shares of the highest filled and the lowest empty state are means over any states that are degenerate with them. Those within 0.3 eV can differ, since a flatter band nearby can outweigh that state.", "The rest of the states lies in shells that aren't named, such as most elements' outer s, or in no orbital, as between the atoms. Most metals' empty p shells aren't projected on, so their neighbours' counts and shares take in part of that weight.", "The d shell of Pu is wide enough to take in part of the neighbours' states, so its weight in the filled states can be too high.", "The remaining notes are on the crystal's structure and ground state.", "Nearly all the compounds of Fr from which the hull is built are copies of like elements' compounds, so a missing competing phase is likelier than usual.", "With spin–orbit coupling a gap in r²SCAN+U is usually too narrow, so it needn't be nearer the real one than the gap without.", "r²SCAN+U can choose the wrong magnetic order, or give one to a crystal that really has none."], "caution": "The crystal's structure or ground state is in some doubt; see the notes after the results.", "structure": {"cell": {"a": 10.959}, "sites": [["Fr", "8c", 0.25, 0.25, 0.25], ["Na", "4a", 0, 0, 0], ["Pu", "4b", 0.5, 0.5, 0.5], ["Cl", "24e", 0.252, 0, 0]], "relaxed_in": "r²SCAN+U (U = 1 eV on Pu)", "starting_structure": "a guess, made by putting other elements into another crystal's structure, with its cell estimated from like compounds, by learned potentials and a fit to DFT's volumes"}, "values": {"filled_shells": {"Pu 6d": {"electrons_per_atom": 1.9, "centre_eV": null, "lower_mark_eV": null, "upper_mark_eV": -2.8}, "Pu 5f": {"electrons_per_atom": 5.2, "centre_eV": -0.54, "lower_mark_eV": -2.4, "upper_mark_eV": 0.0}, "Cl 3p": {"electrons_per_atom": 5.6, "centre_eV": -2.68, "lower_mark_eV": -3.6, "upper_mark_eV": -2.0}}, "shares_within_0.3_eV_of_the_valence_band_top_percent": {"Pu 5f": 93, "Cl 3p": 6, "the rest": 1}, "shares_within_0.3_eV_of_the_conduction_band_bottom_percent": {"Pu 5f": 92, "Cl 3p": 6, "the rest": 2}, "shares_of_the_highest_filled_state_percent": {"Pu 5f": 100}, "shares_of_the_lowest_empty_state_percent": {"Pu 5f": 93, "Cl 3p": 5, "the rest": 2}, "other_spins_edge_below_the_valence_band_top_eV": 1.84, "other_spins_edge_above_the_conduction_band_bottom_eV": 1.68, "top_and_bottom_have_opposite_spins": false}, "ground_state": {"method": "r²SCAN+U", "program": "dft", "energy_above_hull_meV_per_atom": 0, "magnetic_order": "ferromagnetic", "kind_of_order_is_decided_in_this_method": false}, "notes_on_the_results": {"notes": ["Part of Pu 6d lies far down, among the s bands, which pull its lower mark down to −14.9 eV, and can pull its centre too, which comes out at −5.88 eV, so neither is given as a value.", "The remaining notes are on the crystal's structure and ground state.", "The ground state's moments on plutonium are the spins alone, without the orbital moments that spin–orbit coupling brings. The real moments on plutonium, and their order, may be quite different, or they may vanish.", "The magnetic order is undecided, since the lowest states are too close to rank with confidence. The spins lie 7.7 Å or more apart and hardly couple, so they would be paramagnetic at all but the lowest temperatures.", "The electrons with a U may settle in several states, and this is the lowest that a search found in this cell."]}, "run_times": {"this_property": ["r²SCAN+U single point with density of states (10 atoms, 5×5×5 k-mesh, 10×10×10 k-mesh for the density of states, spin-polarised): 27 s on 16 vCPUs (AMD EPYC)."]}}